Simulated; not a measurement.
{"formula": "CaSnSe2", "space_group": "P4/mmm", "property": "orbital make-up of the electronic states", "method": {"name": "r²SCAN+rVV10, with Löwdin's projections of the states", "program": "our DFT code", "known_error": "In our tests on 61 crystals, our DFT code and VASP agreed within 0.05 eV on a centre and 1 point on a share nine times in ten, but another choice of orbitals often changes a share by 10 to 60% of itself, and typically moves a centre by 0.1 eV, or by 0.3 for an early metal's d and 0.7 for a metal's p."}, "notes": ["Our DFT code projects the states on free atoms' orbitals, made orthogonal by Löwdin's method, and our own script averages over energy, so counts and shares are approximate.", "A shell's centre is the mean energy of the middle 80% of its filled states, over all its element's atoms, and its marks are the means around their 10% and 90% points. Its count includes its share of the bonds, so a formally empty shell has one too.", "Energies are from the Fermi level, and states are counted down to −17 eV. A shell may have gaps between its marks, so its centre is a mean and needn't be a level. Weight in a distant band can pull a mark far out, and the centre too.", "Densities of states are of both spins, and are converged to about 5%, except beside narrow peaks and in dips. Those at the Fermi level are averaged over about 0.1 eV, so beside a steep edge they take in its tail.", "The rest of the states lies in shells that aren't named, such as most elements' outer s, or in no orbital, as between the atoms. Most metals' empty p shells aren't projected on, so their neighbours' counts and shares take in part of that weight.", "The empty d shell of Ca is projected on for the shares, and not for the counts.", "The d shell of Ca is wide enough to take in part of the neighbours' states, so its weight at the Fermi level can be too high.", "These states are calculated without spin–orbit coupling, which would split Se 4p and Sn 5p.", "The remaining notes are on the crystal's structure and ground state.", "The ground state's two gaps alone don't show whether spin–orbit coupling has inverted the bands."], "caution": "The crystal's structure or ground state is in some doubt; see the notes after the results.", "structure": {"cell": {"a": 4.21, "c": 5.959}, "sites": [["Ca", "1a", 0, 0, 0], ["Sn", "1d", 0.5, 0.5, 0.5], ["Se", "1b", 0, 0, 0.5], ["Se", "1c", 0.5, 0.5, 0]], "relaxed_in": "r²SCAN+rVV10", "starting_structure": "a calculated one, made by putting other elements into a structure from the Materials Project or the Crystallography Open Database and relaxing it with the learned potential PET-OMat"}, "values": {"filled_shells": {"Sn 5s": {"electrons_per_atom": 1.9, "centre_eV": -6.52, "lower_mark_eV": -9.7, "upper_mark_eV": -1.4}, "Sn 5p": {"electrons_per_atom": 1.8, "centre_eV": null, "lower_mark_eV": null, "upper_mark_eV": -1.8}, "Se 4p": {"electrons_per_atom": 5.0, "centre_eV": -3.59, "lower_mark_eV": -5.7, "upper_mark_eV": -2.2}}, "states_at_the_fermi_level_per_eV_per_atom": 0.002, "mean_states_per_eV_per_atom_in_ranges_from_the_fermi_level": {"−1.5 to 0 eV": 0.16, "−0.3 to 0 eV": 0.003, "0 to 0.3 eV": 0.007, "0 to 1.5 eV": 0.22}, "shares_at_the_fermi_level_percent": {"Sn 5p": 60, "Se 4p": 11, "Sn 5s": 10, "Ca 3d": 3, "the rest": 15}, "states_at_the_fermi_level_per_eV_per_atom_of_its_element": {"Ca 3d": 0.0, "Sn 5s": 0.001, "Sn 5p": 0.006, "Se 4p": 0.001}}, "ground_state": {"method": "r²SCAN+rVV10", "program": "our DFT code", "energy_above_hull_meV_per_atom": 24, "magnetic_order": "none"}, "notes_on_the_results": {"notes": ["Part of Sn 5p lies far down, among the s bands, which pull its lower mark down to −13.3 eV, and can pull its centre too, which comes out at −5.04 eV, so neither is given as a value.", "Within 1.5 eV of the Fermi level the density of states, per eV and atom and averaged over about 0.1 eV, is highest (0.53) at the upper end of that range. Within 1.5 eV of the Fermi level it is lowest (0.001) at −0.05 eV.", "The remaining notes are on the crystal's structure and ground state.", "The ground state's bands, in r²SCAN+rVV10, touch or overlap only slightly, and that functional can close a real gap."]}, "run_times": {"this_property": ["Our DFT code, r²SCAN+rVV10 single point with density of states, 2 runs (4 atoms, 245 k-points, 2,816-point k-mesh for the density of states): 17 to 19 s each on 4 vCPUs (AMD EPYC).", "Of these, the runs added for the analysis of the shells (methods run: r²SCAN+rVV10) used 68 vCPU-seconds.", "Of these, the runs added for the analysis of the Fermi level (methods run: r²SCAN+rVV10) used 76 vCPU-seconds.", "A calculation may also rest on runs that weren't added for it."]}}